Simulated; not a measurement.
{"formula": "Sm2Co(SO4)2(TeO3)2", "space_group": "P-1", "property": "relaxed structure and formation energy", "method": {"name": "r²SCAN+U (U = 2.3 eV on Co)", "program": "our DFT code", "known_error": "On oxides and halides with a U in our tests, it missed measured formation enthalpies by 0.03 eV per atom and volumes by 1% on average. Its competing phases and elements may have used any of our builds. Put on one zero, their energies agreed within 0.13 meV per atom in nine of ten, but about one magnetic run in fifty ended in another state."}, "notes": ["A learned potential took the relaxation's first steps, and DFT finished it. No distortion of lower symmetry was looked for, except any that an order of spins or orbitals brings, so the crystal may be unstable against one.", "The values with spin–orbit coupling rest on a further run, with no atom moved and the spins started along c. All the others leave it out.", "The hull is built from a list of measured and predicted phases of these elements, in the same method. Most of those were relaxed by a learned potential and then loosely by DFT, which in a few left the potential's cell as it was.", "The energies of the metals with a U, and of O₂, F₂ and Cl₂, each have a shift that is fitted to measured formation enthalpies.", "A label such as O1 counts that element's sites, in the structure's order.", "Our list of phases has no other structure of this formula, so none was compared.", "Sm is calculated as trivalent, with its 4f electrons held in the core, so their moment and levels are left out. Its PAW file is pslibrary's, regenerated with an added f projector that was set by agreement with VASP.", "Holding 4f in the core leaves false steps in formation energy from one lanthanide to the next. In our tests against measurement, and relative to La₂O₃, the sesquioxides in plain r²SCAN are bound too weakly by 0.4 eV for each Pr, 0.25 for Nd and 0.1 for Sm, and too strongly by up to 0.1 for Tb to Er and 0.2 for Tm. Gd's and Lu's, with 4f in the valence, are 0.15 and 0.2 too weak on that scale. The steps are smaller in alloys. The energy above the hull mostly cancels these steps. A frozen 4f shell overstates the lanthanides' contraction. In our r²SCAN tests against measured cells, insulators' volumes were typically 2% too large with Pr or Nd and 1 to 2% too small with Dy to Tm, against 0.5% too large with Y, La or Lu. Sm's empty 4f level may really lie below the conduction band, and narrow the gap.", "In our tests on oxides, the gap in r²SCAN with a U missed measured ones by 0.5 eV on average, and was about as often too wide as too narrow.", "Its values with spin–orbit coupling are our DFT code's without it, plus the changes that VASP finds in r²SCAN+U, since our DFT code can't add it with our PAW files that hold 4f electrons in the core.", "r²SCAN+U can choose the wrong magnetic order, or give one to a crystal that really has none."], "caution": "Some of these results are doubtful; see the notes after them.", "values": {"formation_energy_eV_per_atom": -2.135, "energy_above_hull_meV_per_atom": 0, "band_gap_eV": 3.64, "gap_is_direct": false, "least_direct_gap_eV": 3.72, "density_g_per_cm3": 5.05, "volume_Å3_per_atom": 14.14, "magnetic_order_without_4f_moments": "ferromagnetic", "kind_of_order_is_decided_in_this_method": false, "net_moment_without_4f_moments_μB_per_formula_unit": 3.0, "formation_energy_with_spin_orbit_eV_per_atom": -2.128, "band_gap_with_spin_orbit_eV": 3.62, "dimensions_of_bonding": 3, "is_polar": false, "nearest_neighbours_Å": {"S–O": 1.47, "Te–O": 1.88, "Co–O": 2.07, "Sm–O": 2.33}, "neighbours": {"Sm": "8 O at 2.33 to 2.56 Å", "Co": "6 O (2 at 2.07, 2 at 2.09 and 2 at 2.10 Å) [CoO₆ octahedron, angles 85 to 95°]", "Te": "3 O (2 at 1.88 and 1 at 1.90 Å) [TeO₃ trigonal pyramid]", "S": "4 O (3 at 1.47 and 1 at 1.50 Å)", "O1 and O7": "1 S at 1.47 Å and 1 Sm at 2.39 to 2.49 Å", "O2": "1 S at 1.47 Å and 1 Co at 2.09 Å (S–O–Co 137°)", "O3": "1 S at 1.50 Å and 2 Sm at 2.47 and 2.56 Å", "O4 and O6": "1 Te at 1.88 to 1.90 Å, 1 Co at 2.07 to 2.10 Å and 1 Sm at 2.33 to 2.52 Å", "O5": "1 Te at 1.88 Å and 2 Sm at 2.37 and 2.39 Å"}, "shortest_distances_of_other_pairs_Å": {"Sm–Co": 3.47, "Sm–Sm": 3.9}, "lowest_mixture_of_other_formulas": [{"formula": "Sm2(SO4)3", "space_group": "C2/c", "share_of_atoms": 0.455, "formation_energy_eV_per_atom": -2.423, "structure_is_from": "the Materials Project"}, {"formula": "Co2Te3O8", "space_group": "C2/c", "share_of_atoms": 0.309, "formation_energy_eV_per_atom": -1.256, "structure_is_from": "the Materials Project"}, {"formula": "Sm2O2(SO4)", "space_group": "C2/c", "share_of_atoms": 0.134, "formation_energy_eV_per_atom": -3.038, "structure_is_by_analogy": true}, {"formula": "Sm2Te4O11", "space_group": "C2/c", "share_of_atoms": 0.101, "formation_energy_eV_per_atom": -2.077, "structure_is_from": "the Materials Project"}], "energy_above_that_mixture_meV_per_atom": -26}, "structure": {"cell": {"a": 5.333, "b": 7.908, "c": 8.184, "alpha": 64.69, "beta": 72.67, "gamma": 86.44}, "sites": [["Sm", "2i", 0.0861, 0.2503, 0.5179], ["Co", "1a", 0, 0, 0], ["Te", "2i", 0.4808, 0.7313, 0.1572], ["S", "2i", 0.2239, 0.7528, 0.7519], ["O", "2i", 0.0791, 0.5945, 0.7616], ["O", "2i", 0.1234, 0.778, 0.9273], ["O", "2i", 0.1789, 0.9213, 0.5875], ["O", "2i", 0.2524, 0.9234, 0.1646], ["O", "2i", 0.2535, 0.5655, 0.3926], ["O", "2i", 0.2798, 0.1913, 0.7556], ["O", "2i", 0.4928, 0.2752, 0.2827]], "relaxed_in": "r²SCAN+U (U = 2.3 eV on Co)", "before_relaxation": {"source": "a calculated one from the Materials Project", "space_group": "P-1", "cell": {"a": 5.372, "b": 8.025, "c": 8.298, "alpha": 64.34, "beta": 72.91, "gamma": 86.2}, "sites": [["Sm", "2i", 0.0897, 0.2511, 0.516], ["Co", "1a", 0, 0, 0], ["Te", "2i", 0.479, 0.732, 0.1587], ["S", "2i", 0.2248, 0.7539, 0.7514], ["O", "2i", 0.0839, 0.5968, 0.7583], ["O", "2i", 0.1237, 0.7769, 0.9257], ["O", "2i", 0.1776, 0.9224, 0.5878], ["O", "2i", 0.2469, 0.9231, 0.1644], ["O", "2i", 0.2492, 0.566, 0.3926], ["O", "2i", 0.2794, 0.1898, 0.7554], ["O", "2i", 0.4918, 0.2741, 0.2822]]}}, "notes_on_the_results": {"notes": ["Another state ties with parallel spins, which are shown by convention.", "Through its 8 O, Sm shares edges with 2 Sm, 1 Co, 1 Te and 1 S, and corners with 2 Te and 2 S. Through its 6 O, Co shares edges with 2 Sm, and corners with 4 Te and 2 S. Through its 3 O, Te shares an edge with 1 Sm, and corners with 2 Sm and 2 Co. Through its 4 O, S shares an edge with 1 Sm, and corners with 2 Sm and 1 Co.", "The formation energy is relative to rhombohedral Sm, Co's fitted energy, trigonal Te, orthorhombic S₈ and O₂'s fitted energy.", "The relaxed crystal is itself among the listed phases, one from the Materials Project, and the Materials Project or the COD lists a sample in its space group.", "The magnetic order is undecided, since the lowest states are too close to rank with confidence.", "The gap depends on the order: in r²SCAN+U and on the same k-points, another state, with opposed spins and no net moment, has a gap that is 0.08 eV wider.", "Occupations of the d shells' natural orbitals, out of 1 for each spin, with U = 2.3 eV on Co: Co, majority 1.00 × 3, 0.99 × 2 and minority 0.99 × 2, 0.13, 0.10, 0.04.", "The electrons with a U may settle in several states, and this is the lowest that a search found in this cell.", "The band gap is indirect, from the zone-boundary point k = (0.5, 0, 0.5) to Γ. Both edges of the gap belong to the minority spin. The least direct gap within one spin lies at the zone-boundary point k = (0.5, 0, 0.5). Here k is in the reciprocal axes of the conventional cell.", "In VASP's r²SCAN+U, the gap with spin–orbit coupling is 3.43 eV, against 3.44 eV without it. VASP's runs for spin–orbit coupling didn't start from its filling of the orbitals, and with a U they may have ended in others."]}, "run_times": {"relaxation_and_ground_state": ["The learned potential PET-OMat, first guess at the structure, which DFT may not use (21 atoms): 13 s on 4 vCPUs (AMD EPYC).", "Our DFT code, r²SCAN+U single point, 20 runs (spin-polarised): from 11 s (21 atoms, 48 k-points, light settings) to 83 s (42 atoms, 80 k-points) on 16 vCPUs, summing to 9.2 min.", "Our DFT code, r²SCAN+U single point (21 atoms, 45 k-points, light settings): 19 s on 4 vCPUs (AMD EPYC).", "Our DFT code, r²SCAN+U search for the lowest filling of the orbitals, 2 runs (21 atoms, 12 k-points, spin-polarised, light settings): 30 s to 4.9 min each on 4 vCPUs (AMD EPYC).", "Our DFT code, r²SCAN+U relaxation (21 atoms, 45 k-points, spin-polarised, 7 steps): 29 s on 16 vCPUs (AMD EPYC).", "Our DFT code, r²SCAN+U single point with band energies, 2 runs (21 atoms, 160 k-points, spin-polarised): 39 s (bands at 54 k-points) and 48 s (bands at 150 k-points) on 16 vCPUs (AMD EPYC)."]}}